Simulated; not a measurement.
{"formula": "Sr10O(PO4)6", "space_group": "P3", "property": "band gap under pressure", "method": {"name": "r²SCAN, from cells of slightly less and more volume with the shape and atoms relaxed, at 0 K", "program": "dft", "known_error": "In our tests of r²SCAN on nine mostly stiff crystals without moments, the gap's dE/d ln V was on average 1.0 eV from the measured one and its dE/dP 7 meV per GPa, though a soft crystal's error per GPa can be many times that."}, "notes": ["The remaining notes are on the crystal's structure and ground state.", "The gap in r²SCAN is typically 20 to 30% too narrow, by our tests."], "caution": "Some of these results are doubtful; see the notes after them.", "structure": {"cell": {"a": 9.744, "c": 7.264}, "sites": [["Sr", "1a", 0, 0, 0], ["Sr", "1a", 0, 0, 0.4913], ["Sr", "1b", "1/3", "2/3", 0.0292], ["Sr", "1b", "1/3", "2/3", 0.5213], ["Sr", "3d", 0.4107, 0.3492, 0.7672], ["Sr", "3d", 0.4299, 0.1086, 0.2547], ["P", "3d", 0.027, 0.3039, 0.7613], ["P", "3d", 0.0727, 0.7083, 0.2644], ["O", "1c", "2/3", "1/3", 0.164], ["O", "3d", 0.038, 0.611, 0.0851], ["O", "3d", 0.0954, 0.8799, 0.7281], ["O", "3d", 0.1448, 0.4837, 0.7727], ["O", "3d", 0.1833, 0.1831, 0.254], ["O", "3d", 0.1952, 0.4496, 0.2867], ["O", "3d", 0.3054, 0.0687, 0.94], ["O", "3d", 0.3649, 0.0951, 0.6074], ["O", "3d", 0.4063, 0.4075, 0.4288]], "relaxed_in": "r²SCAN", "starting_structure": "a calculated one from the Materials Project"}, "values": {"gap_slope_with_pressure_meV_per_GPa": null, "gap_slope_with_log_volume_eV": null, "least_direct_gap_slope_with_log_volume_eV": null, "hydrostatic_bulk_modulus_GPa": null}, "ground_state": {"method": "r²SCAN", "program": "dft", "energy_above_hull_meV_per_atom": 14, "band_gap_eV": 3.25, "magnetic_order": "none"}, "notes_on_the_results": {"notes": ["Under pressure the structure rearranges, with atoms moving by up to 0.25 Å, so the numbers that follow may be far off, and don't count as results. With 2% less and more volume (steps of 0.02 in ln V), and the shape and atoms relaxed, the pressure changes by +1.04 and −1.08 GPa, which is a bulk modulus of 53.1 GPa. Each 1% of volume changes a by 0.36% and c by 0.29%. The r²SCAN gap changes by +96 meV when squeezed and by −84 meV when stretched. Those make no single slope. The squeezed side alone gives a dE/d ln V of −4.78 eV and the stretched side −4.18, and neither counts as a result. The least direct gap changes by +95 meV when squeezed and by −83 meV when stretched. Those make no single slope. The squeezed side alone gives a dE/d ln V of −4.75 eV and the stretched side −4.13, and neither counts as a result.", "Its elastic constants didn't settle whether the structure is mechanically stable, and these results are for it with its symmetry kept."]}, "run_times": {"this_property": ["r²SCAN relaxation in a fixed cell, 7 runs (41 atoms, 80 k-points): from 42 s (3 steps) to 65 s (5 steps) on 16 vCPUs (AMD EPYC), summing to 6.2 min.", "r²SCAN single point with band energies, 3 runs (41 atoms, 18 k-points): from 24 s (bands at 26 k-points) to 25 s (bands at 27 k-points) on 16 vCPUs (AMD EPYC), summing to 74 s.", "Together these used 2.0 vCPU-hours."]}}